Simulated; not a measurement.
{"formula": "HgFeBr4", "space_group": "P-42c", "property": "Bader charges", "method": {"name": "r²SCAN+U+rVV10 (U = 2.5 eV on Fe), with Bader's analysis of the density", "program": "our DFT code", "known_error": "In our tests on over 100 crystals, our DFT code's and VASP's mean charges of an element differed by 0.01 e in the median, and by about 0.3 e at most, in perchlorates, where our DFT code's match a calculation with all the electrons."}, "notes": ["A Bader charge is not an oxidation state: in a salt it's usually smaller, and in an alloy it also counts how the atoms share the space.", "Our own script averages the atoms' charges, and gives any maximum of the density on a bond between two like atoms of a non-metal or metalloid to those atoms.", "The values leave out spin–orbit coupling.", "The remaining notes are on the crystal's structure and ground state.", "In our tests on five chlorides and bromides, the gap in r²SCAN with a U was up to 1.5 eV too narrow.", "r²SCAN+U+rVV10 can choose the wrong magnetic order, or give one to a crystal that really has none."], "caution": "The crystal's structure or ground state is in some doubt; see the notes after the results.", "structure": {"cell": {"a": 5.709, "c": 11.605}, "sites": [["Hg", "2e", 0, 0, 0], ["Fe", "2b", 0.5, 0, 0.25], ["Br", "8n", 0.269, 0.2685, 0.6299]], "relaxed_in": "r²SCAN+U+rVV10 (U = 2.5 eV on Fe)", "starting_structure": "a calculated one from the Alexandria database"}, "values": {"mean_charges_e": {"Hg": 0.7, "Fe": 1.2, "Br": -0.48}, "mean_basin_volumes_Å3": {"Hg": 26.0, "Fe": 14.4, "Br": 37.2}}, "ground_state": {"method": "r²SCAN+U+rVV10", "program": "our DFT code", "energy_above_hull_meV_per_atom": 67, "magnetic_order": "antiferromagnetic", "kind_of_order_is_decided_in_this_method": false}, "notes_on_the_results": {"notes": ["The remaining notes are on the crystal's structure and ground state.", "The magnetic order is undecided, since the lowest states are too close to rank with confidence."]}, "run_times": {"this_property": ["Our DFT code, r²SCAN+U+rVV10 single point with Bader charges (12 atoms, 128 k-points, spin-polarised): 2.8 min on 16 vCPUs (Intel Xeon)."]}}